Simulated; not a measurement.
{"formula": "Mn5W(PO4)6", "space_group": "P1", "property": "electric field gradients and quadrupole couplings", "method": {"name": "r²SCAN+U (U = 1.7 eV on Mn and 3 eV on W)", "program": "dft", "known_error": "In our tests on 74 crystals, none a known magnet or with a U, 83 quadrupole couplings lay typically 10% from the measured ones, but small ones can be far off, and in four salts with nearly degenerate d orbitals Fe's Mössbauer splittings were mostly 1.6 to 3 times too large."}, "notes": ["The gradients are for atoms at rest. Vzz is the tensor's principal value of largest size. A coupling is the size of eQVzz/h, for the isotope's tabulated quadrupole moment Q (Stone, IAEA, INDC(NDS)-0833, 2021). A site's number counts its element's sites in the structure's order.", "Spin–orbit coupling is left out, which can move the gradients at and beside W. In our tests it moved some heavy elements' by next to nothing, and Bi's in Bi₂Se₃ by over half.", "We haven't compared a gradient at W with measurement, so the known error doesn't cover it.", "The gradients are those of the magnetic state, whose order, uneven filling of the orbitals or slight distortion can give a site a gradient or an asymmetry that the structure's symmetry forbids. Where it makes a site's atoms differ, the largest is given. An NQR line leaves out the hyperfine field of that order, which would split it.", "The remaining notes are on the crystal's structure and ground state.", "In our tests on oxides of divalent Mn or Ni, the gap in r²SCAN with a U was mostly too narrow, by up to 1.8 eV.", "r²SCAN+U can choose the wrong magnetic order, or give one to a crystal that really has none.", "With a U, an order of the d orbitals can distort a crystal far more than it really does."], "caution": "Some of these results are doubtful; see the notes after them.", "structure": {"cell": {"a": 8.543, "b": 8.557, "c": 8.663, "alpha": 91.52, "beta": 118.24, "gamma": 119.57}, "sites": [["Mn", "1a", 0, 0, 0], ["Mn", "1a", 0.005, 0.5147, 0.5007], ["Mn", "1a", 0.4213, 0.7986, 0.2083], ["Mn", "1a", 0.7117, 0.6563, 0.3531], ["Mn", "1a", 0.7505, 0.1722, 0.8887], ["W", "1a", 0.4192, 0.2967, 0.7107], ["P", "1a", 0.205, 0.8932, 0.3985], ["P", "1a", 0.2148, 0.4027, 0.3154], ["P", "1a", 0.497, 0.1967, 0.1037], ["P", "1a", 0.5157, 0.7097, 0.9047], ["P", "1a", 0.9128, 0.1213, 0.605], ["P", "1a", 0.92, 0.6056, 0.808], ["O", "1a", 0.0284, 0.7274, 0.4149], ["O", "1a", 0.0479, 0.2379, 0.1273], ["O", "1a", 0.0916, 0.4622, 0.3503], ["O", "1a", 0.0933, 0.9537, 0.247], ["O", "1a", 0.1051, 0.6119, 0.9647], ["O", "1a", 0.1607, 0.1939, 0.6923], ["O", "1a", 0.2667, 0.1373, 0.0258], ["O", "1a", 0.307, 0.3248, 0.4757], ["O", "1a", 0.3074, 0.6765, 0.7559], ["O", "1a", 0.3489, 0.0596, 0.5947], ["O", "1a", 0.3602, 0.8611, 0.3964], ["O", "1a", 0.4094, 0.5591, 0.322], ["O", "1a", 0.5265, 0.5435, 0.8333], ["O", "1a", 0.5334, 0.0442, 0.1399], ["O", "1a", 0.5379, 0.2405, 0.9391], ["O", "1a", 0.5483, 0.6996, 0.0907], ["O", "1a", 0.6579, 0.388, 0.2594], ["O", "1a", 0.7052, 0.9004, 0.9263], ["O", "1a", 0.7084, 0.4028, 0.7622], ["O", "1a", 0.7781, 0.9305, 0.4569], ["O", "1a", 0.8814, 0.112, 0.7639], ["O", "1a", 0.8929, 0.7614, 0.847], ["O", "1a", 0.8946, 0.2739, 0.5323], ["O", "1a", 0.8975, 0.5929, 0.6201]], "relaxed_in": "r²SCAN+U (U = 1.7 eV on Mn and 3 eV on W)", "starting_structure": "a calculated one from the Materials Project"}, "values": {"sites": {"Mn1": {"Vzz_1e21_V_per_m2": -7.33, "asymmetry": 0.48, "Vzz_axis": "towards a neighbouring O", "isotope": "55Mn", "quadrupole_coupling_size_MHz": 58.5, "highest_NQR_line_MHz": 16.8}, "Mn2": {"Vzz_1e21_V_per_m2": -5.76, "asymmetry": 0.1, "Vzz_axis": "towards a neighbouring O", "isotope": "55Mn", "quadrupole_coupling_size_MHz": 45.9, "highest_NQR_line_MHz": 13.8}, "Mn3": {"Vzz_1e21_V_per_m2": 2.54, "asymmetry": 0.98, "isotope": "55Mn", "quadrupole_coupling_size_MHz": 20.3, "highest_NQR_line_MHz": 5.38}, "Mn4": {"Vzz_1e21_V_per_m2": -3.44, "asymmetry": 0.91, "Vzz_axis": "at 27° to its shortest bond (to O)", "isotope": "55Mn", "quadrupole_coupling_size_MHz": 27.4, "highest_NQR_line_MHz": 7.37}, "Mn5": {"Vzz_1e21_V_per_m2": 3.66, "asymmetry": 0.88, "Vzz_axis": "at 88° to its shortest bond (to O)", "isotope": "55Mn", "quadrupole_coupling_size_MHz": 29.2, "highest_NQR_line_MHz": 7.88}, "W": {"Vzz_1e21_V_per_m2": -10.8, "asymmetry": 0.66}, "P1": {"Vzz_1e21_V_per_m2": 5.46, "asymmetry": 0.76}, "P2": {"Vzz_1e21_V_per_m2": 5.0, "asymmetry": 0.65}, "P3": {"Vzz_1e21_V_per_m2": 5.75, "asymmetry": 0.73}, "P4": {"Vzz_1e21_V_per_m2": 5.6, "asymmetry": 0.86}, "P5": {"Vzz_1e21_V_per_m2": 6.4, "asymmetry": 0.29}, "P6": {"Vzz_1e21_V_per_m2": 4.94, "asymmetry": 0.7}, "O1": {"Vzz_1e21_V_per_m2": 9.25, "asymmetry": 0.87, "isotope": "17O", "quadrupole_coupling_size_MHz": 5.72, "highest_NQR_line_MHz": 1.55}, "O2": {"Vzz_1e21_V_per_m2": 9.84, "asymmetry": 0.84, "isotope": "17O", "quadrupole_coupling_size_MHz": 6.09, "highest_NQR_line_MHz": 1.65}, "O3": {"Vzz_1e21_V_per_m2": 11.1, "asymmetry": 0.33, "isotope": "17O", "quadrupole_coupling_size_MHz": 6.85, "highest_NQR_line_MHz": 2.01}, "O4": {"Vzz_1e21_V_per_m2": 9.23, "asymmetry": 0.06, "isotope": "17O", "quadrupole_coupling_size_MHz": 5.72, "highest_NQR_line_MHz": 1.71}, "O5": {"Vzz_1e21_V_per_m2": 8.83, "asymmetry": 0.18, "isotope": "17O", "quadrupole_coupling_size_MHz": 5.46, "highest_NQR_line_MHz": 1.63}, "O6": {"Vzz_1e21_V_per_m2": 9.41, "asymmetry": 0.07, "isotope": "17O", "quadrupole_coupling_size_MHz": 5.82, "highest_NQR_line_MHz": 1.75}, "O7": {"Vzz_1e21_V_per_m2": 11.5, "asymmetry": 0.26, "isotope": "17O", "quadrupole_coupling_size_MHz": 7.14, "highest_NQR_line_MHz": 2.11}, "O8": {"Vzz_1e21_V_per_m2": 10.1, "asymmetry": 0.12, "isotope": "17O", "quadrupole_coupling_size_MHz": 6.24, "highest_NQR_line_MHz": 1.87}, "O9": {"Vzz_1e21_V_per_m2": 9.3, "asymmetry": 0.28, "isotope": "17O", "quadrupole_coupling_size_MHz": 5.75, "highest_NQR_line_MHz": 1.7}, "O10": {"Vzz_1e21_V_per_m2": 8.91, "asymmetry": 0.2, "isotope": "17O", "quadrupole_coupling_size_MHz": 5.51, "highest_NQR_line_MHz": 1.64}, "O11": {"Vzz_1e21_V_per_m2": 8.52, "asymmetry": 0.16, "isotope": "17O", "quadrupole_coupling_size_MHz": 5.28, "highest_NQR_line_MHz": 1.57}, "O12": {"Vzz_1e21_V_per_m2": 9.38, "asymmetry": 0.46, "isotope": "17O", "quadrupole_coupling_size_MHz": 5.81, "highest_NQR_line_MHz": 1.68}, "O13": {"Vzz_1e21_V_per_m2": 9.39, "asymmetry": 0.17, "isotope": "17O", "quadrupole_coupling_size_MHz": 5.81, "highest_NQR_line_MHz": 1.73}, "O14": {"Vzz_1e21_V_per_m2": 8.75, "asymmetry": 0.28, "isotope": "17O", "quadrupole_coupling_size_MHz": 5.42, "highest_NQR_line_MHz": 1.6}, "O15": {"Vzz_1e21_V_per_m2": 9.15, "asymmetry": 0.59, "isotope": "17O", "quadrupole_coupling_size_MHz": 5.66, "highest_NQR_line_MHz": 1.6}, "O16": {"Vzz_1e21_V_per_m2": 9.36, "asymmetry": 0.46, "isotope": "17O", "quadrupole_coupling_size_MHz": 5.79, "highest_NQR_line_MHz": 1.67}, "O17": {"Vzz_1e21_V_per_m2": 9.13, "asymmetry": 0.33, "isotope": "17O", "quadrupole_coupling_size_MHz": 5.65, "highest_NQR_line_MHz": 1.66}, "O18": {"Vzz_1e21_V_per_m2": 9.83, "asymmetry": 0.97, "isotope": "17O", "quadrupole_coupling_size_MHz": 6.08, "highest_NQR_line_MHz": 1.62}, "O19": {"Vzz_1e21_V_per_m2": 9.26, "asymmetry": 0.49, "isotope": "17O", "quadrupole_coupling_size_MHz": 5.73, "highest_NQR_line_MHz": 1.65}, "O20": {"Vzz_1e21_V_per_m2": 9.48, "asymmetry": 0.47, "isotope": "17O", "quadrupole_coupling_size_MHz": 5.87, "highest_NQR_line_MHz": 1.69}, "O21": {"Vzz_1e21_V_per_m2": 9.57, "asymmetry": 0.53, "isotope": "17O", "quadrupole_coupling_size_MHz": 5.92, "highest_NQR_line_MHz": 1.69}, "O22": {"Vzz_1e21_V_per_m2": 11.0, "asymmetry": 0.16, "isotope": "17O", "quadrupole_coupling_size_MHz": 6.84, "highest_NQR_line_MHz": 2.04}, "O23": {"Vzz_1e21_V_per_m2": 11.3, "asymmetry": 0.32, "isotope": "17O", "quadrupole_coupling_size_MHz": 6.98, "highest_NQR_line_MHz": 2.06}, "O24": {"Vzz_1e21_V_per_m2": 9.68, "asymmetry": 0.72, "isotope": "17O", "quadrupole_coupling_size_MHz": 5.99, "highest_NQR_line_MHz": 1.66}}}, "ground_state": {"method": "r²SCAN+U", "program": "dft", "energy_above_hull_meV_per_atom": 54, "magnetic_order": "ferrimagnetic", "kind_of_order_is_decided_in_this_method": false}, "notes_on_the_results": {"notes": ["By Löwdin's projections, Mn1's d orbitals hold 4.93 electrons, and dxy + dx²−y² − (dxz + dyz)/2 − dz² is −0.46, with z along the axis of Vzz; Mn2's d orbitals hold 4.92 electrons, and dxy + dx²−y² − (dxz + dyz)/2 − dz² is −0.46, with z along the axis of Vzz; Mn5's d orbitals hold 5.17 electrons, and dxy + dx²−y² − (dxz + dyz)/2 − dz² is +0.02, with z along the axis of Vzz. These counts move charge from anions to cations, so they compare only between sites with like neighbours, and to about 0.03 electron. A positive imbalance makes Vzz more positive, but uneven p orbitals, which aren't counted, often outweigh it.", "Where the asymmetry is near 1, Vzz's sign and axis say little.", "The remaining notes are on the crystal's structure and ground state.", "The crystal's relaxation began in space group R3 with 36 atoms in the primitive cell, and didn't keep that symmetry.", "The electrons with a U may settle in several states, and this is the lowest that a search found in this cell."]}, "run_times": {"this_property": ["r²SCAN+U single point with electric field gradients (72 atoms, 64 k-points, spin-polarised): 17 min on 16 vCPUs (AMD EPYC).", "r²SCAN+U single point (72 atoms, 64 k-points, spin-polarised): 29 min on 16 vCPUs (AMD EPYC).", "Together these used 12 vCPU-hours."]}}